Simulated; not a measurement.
{"fragment": "Rh(MeCp)(chd)", "formula": "RhC12H15", "covered_by": "(MeCp)*, 2 in the cell, or 1.3 a nm²", "abbreviations": {"MeCp": "methylcyclopentadienyl, C6H7", "chd": "1,3-cyclohexadiene, C6H8"}, "face": "Rh(111)", "about": "Part of a network of reactions for the thermal atomic layer deposition of Rh on itself. The slab was cut from the crystal at rev-vdW-DF2's lattice (a = 3.811 Å), and is 6.6 Å thick, with its lowest 50% of atoms held. In rev-vdW-DF2's tests of this slab with Cl, CO and an adatom, a finer k-mesh than the energies' moved an energy of adsorption by up to 0.01 eV (0.6%), a wider cell (where the site was the same) by 0.04 eV (2.1%), and more held layers by 0.06 eV (3.0%), where the percentages are of those energies' mean size. The clean slab has no moment in rev-vdW-DF2, but r²SCAN+rVV10 has a magnetic state that is 3 meV an atom lower, which isn't used.", "method": "Plane-wave PAW DFT in our DFT code. rev-vdW-DF2 made the structures and vibrations, from starts that learned potentials proposed, and r²SCAN+rVV10, optB88-vdW and RPBE are single points on those structures. optB88-vdW is close kin to rev-vdW-DF2, so their agreement shows little. RPBE has no dispersion, so it binds large fragments too weakly, to the slab and to each other. A star marks what is adsorbed. Energies are electronic, with no zero-point energy unless they say so. PET-MAD ran with D3 dispersion. The slab is Rh100, with its lowest 50 atoms held, in a cell of 1.57 nm² by 30 Å, with a dipole correction. Its k-mesh is 2×2 shifted for structures and 3×3 for energies, which are extrapolated from a Gaussian smearing of 0.2 eV. Each energy had a search for lower electronic states. rev-vdW-DF2's also tested for a magnet, and the other methods have spin only where it found one. In a bond or a structure the slab's atoms are marked (s) and the layer's (l), and z is from the slab's highest atom under the layer alone. Atoms count as bonded within 1.22 times the sum of their covalent radii plus 0.1 Å, and hollows of different stacking aren't told apart. Wavenumbers are with the slab held still, so by the reduced mass the stretch of a bond to one of its atoms is too low, by up to about half where that atom is much the lighter. The layer is held still too, so the stretch of a heavy atom's bond to one of its light atoms can be several times too low. The layer's copies are spectators, and whatever the equation names is added to them. Every structure has that same count, which stay whole on the slab but are arranged anew, and its energy is taken against the layer alone, as its own search arranged it, which needn't be the lowest way. What is added can squeeze the spectators into the rest of a small cell, which can cost more than on a wide face at this coverage. Only a metal atom that is added, bare or in a complex, may bond to spectators, and not if one of its ligands is their like. Any other bond to one counts as another species, and so as another step. Whether such a layer would form, or last at a process's temperature, isn't tested here.", "the_layer_alone_in_rev-vdW-DF2": {"copies_by_their_bonds": {"C to 1 Rh (×5)": 2}}, "known_errors": ["Against 9 binding energies of H, O and small molecules on Ru, Rh and Ir, derived from measurements, the mean absolute error was 0.33 eV (29% of the mean size) in rev-vdW-DF2, 0.49 (43%) in r²SCAN+rVV10, 0.33 (29%) in optB88-vdW and 0.29 (25%) in RPBE. In rev-vdW-DF2, all of them were too strong. RPBE's error is mostly that of NH₃ and two alkanes, which it binds too weakly or not at all. In rev-vdW-DF2, 7 differences between them of over 0.2 eV (0.61 on average) were 25% off, and 100% had the right sign. So rev-vdW-DF2 missed our pass mark (0.2 eV and 25%, with differences under 50% off and 85% right in sign). Trends between faces are barely tested. No measured case had a halogen, a precursor or a large ligand, or was on Mo or a compound.", "In all 26 whole reactions that were checked against tabulated enthalpies (of metal halides, carbonyls and RuO₄), all four methods put the way from the gaseous precursor to the film too far uphill, by a mean 1.6 to 1.9 eV a molecule (47% to 57% of the mean size). Their spread doesn't show this error, and how it's shared among the steps is unknown.", "That check is of clean faces. Among spectators only two values were checked, water's binding among O on Ru and CO's barrier to burning among O on Rh (with 0.44 of a layer, against the measured 0.5), and the mean absolute error was 0.18 eV (20% of the mean size) in rev-vdW-DF2, 0.33 (37%) in r²SCAN+rVV10, 0.18 (21%) in optB88-vdW and 0.27 (30%) in RPBE. These are too few for a pass.", "A lower arrangement may exist. A fragment that is no step's reactant has seldom had such a start.", "Of 161 random states and tops on covered faces, a search twice as long from another seed found one lower by over 0.1 eV for 29 (18%), by 1.12 eV at most, and only a higher one for 25. It found one for 1 of the 2 that had none.", "In 14 random cases with no spin in the narrower cells, VASP's r²SCAN+rVV10 gave the saddles' heights over their two ends within 0.008 eV of this program's on average (1.0% of their mean size), and 0.04 eV at worst."], "search": "The learned potential PET-MAD relaxed 56 starts, and then 32 changes to the lowest. The starts brought the free molecule down onto the layer or into a hole in it, or took its poses from the clean face, so a lower form may lie behind a barrier. Another learned potential relaxed the lowest again. DFT relaxed 5 of the proposed structures.", "reaction": "Rh(MeCp)(chd)(g) → Rh(MeCp)(chd)*", "its_energy_eV": {"covered": {"rev-vdW-DF2": -1.0, "r²SCAN+rVV10": -1.33, "optB88-vdW": -1.13, "RPBE": 0.84, "range": "2.17 eV, 202% of their mean size (0.33 eV without RPBE)", "signs": "differ, but only by RPBE's"}, "clean": {"rev-vdW-DF2": -1.35, "r²SCAN+rVV10": -1.73, "optB88-vdW": -1.36, "RPBE": 0.51}}, "rise_from_the_clean_face_eV": {"rev-vdW-DF2": 0.35, "r²SCAN+rVV10": 0.4, "optB88-vdW": 0.24, "RPBE": 0.32, "range": "0.16 eV, 49% of their mean size (0.16 eV without RPBE)", "signs": "agree"}, "in_rev-vdW-DF2": {"bonded": "C to 1 Rh (×2)", "bonded_on_the_clean_face": "C to 1 Rh (×4)", "bonds_to_the_slab_Å": {"C9–Rh(s)": [2.32], "C13–Rh(s)": [2.4]}, "own_bonds_Å": {"Rh1–C6": 2.28, "C2–C6": 1.49, "Rh1–C7": 2.2, "C6–C7": 1.43, "Rh1–C9": 2.27, "C7–C9": 1.46, "Rh1–C11": 2.23, "C9–C11": 1.46, "Rh1–C13": 2.37, "C6–C13": 1.45, "C11–C13": 1.45, "Rh1–C15": 2.12, "Rh1–C17": 2.1, "C15–C17": 1.44, "Rh1–C19": 2.14, "C17–C19": 1.43, "C19–C21": 1.51, "C21–C24": 1.54, "Rh1–C27": 2.18, "C15–C27": 1.42, "C24–C27": 1.51}, "bader_charge_e": 0.11, "bader_charges_e": {"Rh1": 0.46, "C2": 0.03, "C6": -0.05, "C7": -0.11, "C9": -0.15, "C11": -0.15, "C13": -0.13, "C15": -0.09, "C17": -0.09, "C19": -0.07, "C21": 0.06, "C24": 0.06, "C27": -0.08}, "work_function_eV": {"the_layer_alone": 4.22, "with_it": 3.48}, "wavenumbers_cm-1": "27 31 46 50 56 63 71 108 123 133 147 185 252 266 307 332 339 355 382 442 472 512 524 559 597 608 706 725 779 786 803 822 828 840 840 867 885 890 913 946 966 973 975 994 995 1003 1005 1050 1104 1128 1166 1175 1187 1222 1249 1287 1293 1302 1315 1320 1348 1390 1402 1406 1413 1417 1440 1445 1450 2771 2892 2905 2957 2965 2967 2975 3016 3033 3041 3074 3074 3087 3112 3125", "to_the_nearest_spectators_Å": ["H12–H(l) 2.19", "H14–H(l) 2.33"], "structure_Å": "Rh1 0.00 0.00 4.20; C2 3.13 0.49 3.08; H3 3.58 -0.32 3.67; H4 3.74 0.61 2.15; H5 3.20 1.44 3.64; C6 1.72 0.18 2.71; C7 1.11 -1.12 2.67; H8 1.62 -2.06 2.88; C9 -0.25 -1.00 2.18; H10 -1.01 -1.78 2.26; C11 -0.51 0.43 2.07; H12 -1.50 0.89 1.96; C13 0.74 1.14 2.26; H14 0.83 2.22 2.39; C15 -0.57 1.09 5.93; H16 -0.38 2.17 5.97; C17 0.47 0.15 6.25; H18 1.46 0.47 6.57; C19 0.14 -1.21 5.96; H20 0.96 -1.94 5.99; C21 -1.24 -1.77 6.28; H22 -1.38 -2.71 5.72; H23 -1.28 -2.03 7.35; C24 -2.34 -0.76 5.91; H25 -3.02 -1.18 5.15; H26 -2.97 -0.53 6.79; C27 -1.75 0.53 5.38; H28 -2.47 1.23 4.93; Rh(s) -0.34 -1.15 -0.14; Rh(s) 1.02 1.23 -0.12; H(l) -3.29 2.07 2.45; H(l) 0.91 4.55 2.44"}, "run_times": ["a search for a fragment's layers with the learned potential PET-MAD (191 atoms): 3,828 s on 16 vCPUs (AMD EPYC).", "anneals by molecular dynamics, and relaxations with a learned potential, and not DFT (126 atoms): 107 s on one shared H100.", "relaxations with a learned potential, and not DFT, 2 runs (126 to 154 atoms): 1 to 2 s each on one shared H100.", "rev-vdW-DF2 relaxation of a slab in our DFT code, 9 runs (126 to 154 atoms): 284 to 4,260 s each on 16 vCPUs (AMD EPYC, Intel Xeon).", "a run of our DFT code that needed more memory, 4 runs (126 to 154 atoms): 317 to 656 s each on 16 vCPUs (AMD EPYC, Intel Xeon).", "rev-vdW-DF2 single point on a slab in our DFT code, with a search for lower electronic states, 4 runs (126 to 154 atoms): 501 to 736 s each on 32 vCPUs (AMD EPYC).", "a search for a fragment's poses with the learned potential PET-MAD (128 atoms): 1,132 s on 16 vCPUs (AMD EPYC).", "a search for a fragment's poses among spectators with the learned potential PET-MAD (154 atoms): 719 s on 16 vCPUs (AMD EPYC).", "r²SCAN+rVV10 single point on a slab in our DFT code, with a search for lower electronic states, 2 runs (126 to 154 atoms): 497 to 911 s each on 16 vCPUs (AMD EPYC, Intel Xeon).", "optB88-vdW single point on a slab in our DFT code, with a search for lower electronic states, 2 runs (126 to 154 atoms): 250 to 436 s each on 16 vCPUs (Intel Xeon).", "RPBE single point on a slab in our DFT code, with a search for lower electronic states, 2 runs (126 to 154 atoms): 143 to 251 s each on 16 vCPUs (AMD EPYC, Intel Xeon).", "rev-vdW-DF2 single point on a slab in our DFT code, with a search for lower electronic states (126 atoms): 121 s on 16 vCPUs (AMD EPYC).", "rev-vdW-DF2 force constants of an adsorbate by finite differences in our DFT code, 5 runs (154 atoms): 1,503 to 4,365 s each on 16 vCPUs (AMD EPYC, Intel Xeon)."]}